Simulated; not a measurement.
{"formula": "SrAuSi3", "space_group": "I4mm", "property": "electric field gradients and quadrupole couplings", "method": {"name": "r²SCAN", "program": "dft", "known_error": "These runs use's own PAW data, which differ from the ground state's."}, "notes": ["The gradients are for atoms at rest. Vzz is the tensor's principal value of largest size. A coupling is the size of eQVzz/h, for the isotope's tabulated quadrupole moment Q (Stone, IAEA, INDC(NDS)-0833, 2021). A site's number counts its element's sites in the structure's order.", "Spin–orbit coupling is left out, which can move the gradients at and beside Au. In our tests it moved some heavy elements' by next to nothing, and Bi's in Bi₂Se₃ by over half."], "caution": "Some of these results are doubtful; see the notes after them.", "values": {"sites": {"Sr": {"Vzz_1e21_V_per_m2": 2.01, "asymmetry": 0.0, "isotope": "87Sr", "quadrupole_coupling_size_MHz": 14.8, "highest_NQR_line_MHz": 2.47}, "Au": {"Vzz_1e21_V_per_m2": -6.24, "asymmetry": 0.0, "Vzz_axis": "along c (towards a neighbouring Si)", "isotope": "197Au", "quadrupole_coupling_size_MHz": 82.5, "highest_NQR_line_MHz": 41.2}, "Si1": {"Vzz_1e21_V_per_m2": -2.2, "asymmetry": 0.0}, "Si2": {"Vzz_1e21_V_per_m2": -3.32, "asymmetry": 0.3}}}, "structure": {"cell": {"a": 4.42, "c": 9.936}, "sites": [["Sr", "2a", 0, 0, 0], ["Au", "2a", 0, 0, 0.3656], ["Si", "2a", 0, 0, 0.6195], ["Si", "4b", 0, 0.5, 0.2431]], "relaxed_in": "r²SCAN", "starting_structure": "a calculated one from the Materials Project"}, "ground_state": {"method": "r²SCAN", "program": "dft", "energy_above_hull_meV_per_atom": 77, "magnetic_order": "none"}, "notes_on_the_results": {"notes": ["By Löwdin's projections in the DFT code, Au's d orbitals hold 9.48 electrons, and dxy + dx²−y² − (dxz + dyz)/2 − dz² is −0.03, with z along the axis of Vzz. These counts move charge from anions to cations, so they compare only between sites with like neighbours, and to about 0.03 electron. A positive imbalance makes Vzz more positive, but uneven p orbitals, which aren't counted, often outweigh it.", "The gradient at Au is less sure than the known error says. Those of linear gold(I) were 11 to 38% too small, and those of square-planar gold(III) up to 1.9 mm/s off, most of all where the measured one is near zero.", "At Sr, Si1 and Si2, a coarser mesh of k-points may change the gradient by up to a quarter, or by 0.04 × 10²¹ V/m² where it is small."]}, "run_times": {"this_property": ["r²SCAN single point with electric field gradients (5 atoms, 4,500 k-points): 64 s on 4 vCPUs (Intel Xeon).", "r²SCAN single point with electric field gradients on a coarser k-mesh as a check (5 atoms, 2,025 k-points): 31 s on 4 vCPUs (Intel Xeon).", "r²SCAN single point (5 atoms, 972 k-points): 8 s on 4 vCPUs (AMD EPYC).", "Together these used 6.9 vCPU-minutes."]}}